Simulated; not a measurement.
{"title": "A matched pair for the selective deposition of Ru: Ru(tmm)(CO)₃, with BuCCH as the inhibitor, on Cu(111) and on SiOCH", "precursor": "Ru(tmm)(CO)₃ [tricarbonyl(trimethylenemethane)ruthenium]", "inhibitor": "BuCCH [1-hexyne]", "co-reactant": "H₂ [hydrogen]", "series": ["Selective deposition: Ru(tmm)(CO)₃ [tricarbonyl(trimethylenemethane)ruthenium], after each inhibitor, on two surfaces. The first is bare Cu(111), and the second is methylated amorphous SiO₂ (a model of SiOCH), with 2.8 Si–CH₃ and 1.4 OH per nm²"], "method": "Plane-wave PAW DFT, on periodic slabs. Learned potentials quenched any glass and proposed the poses and paths, and r²SCAN+rVV10 refined the lowest, so it gives the structures, bond lengths and charges. The other functionals' energies are single points on those structures, with hybrids only where the slab has a gap. A lower pose or path may exist, and only a few sorts of first reaction were searched. On a layer those were up to three sorts at what is left of the surface, and one attack on the inhibitor.", "known_errors": "Such calculations failed our test of whether they predict a measured selectivity. A kinetic rule, which we fixed beforehand, turned their energies into a call of growth on one surface, on the other, or with no selectivity. It was right for 22 of 50 published cases (44%), where always saying “no selectivity” is right for 25. Of the 25 selective cases it got 6 and had 3 backwards, and it called 9 of the other 25 selective. Where all the functionals agreed it was right for 19 of 38. On 24 further cases it got 11, as does that same guess. This tests the slabs, the energies and that rule together, and says nothing of any one energy's accuracy. The simpler comparisons of rates that are given here weren't tested themselves, and neither they nor the methods' agreement should be read as a forecast of whether or where a film grows. Each surface is one small, ideal patch, which is taken to stay as it is. A rate is that of the most reactive site that was found, however scarce, so a face with few such sites can seem as reactive as one with many. Steps, grain boundaries, dirt, later reactions, the precursor's decomposition in the gas and the growth of nuclei are left out, so a ratio of first steps' rates isn't a film's selectivity. This method's transition states missed our check against measurements: r²SCAN+rVV10 put 18 of 19, mostly of small molecules on silicon and metals, lower against the gas than experiments do, and was off by 0.38 eV on average (76% of their mean size, or 3.7 decades in a rate at 250 °C), and rev-vdW-DF2 by 0.30 eV (59%). A second check judged r²SCAN+rVV10's mean errors by pass marks that we fixed beforehand. Its measurements are mostly of small molecules, and its desorptions mostly of weakly bound ones, near 200 K. The 55 free-energy barriers to desorption from metals were 22% off, mostly too high, which passes, but is no better than guessing one value for all (rev-vdW-DF2 was 30% off, mostly too low, and misses). Without Au and Ag r²SCAN+rVV10's error is 32%, which would miss. The 31 on bare oxides and graphite were 18% off, which passes (rev-vdW-DF2 was 29% off, and misses). The 20 prefactors of desorption were 1.5 decades off, mostly too high, which only just passes, but is no better than guessing one value for all. The 16 free-energy barriers to a first reaction on metals were 26% off, mostly too low, which misses (rev-vdW-DF2 was 26% off, mostly too low, and misses). The 14 free-energy barriers to a layer's decomposition on metals were 51% off, mostly too high, which misses, and is no better than guessing one value for all (rev-vdW-DF2 was 50% off, and misses). The worst was four times too high, in a perfect layer that left its fragments no free site, and 3 more layers gave no value. The 10 chances that a precursor reacts at a collision were 4.2 decades off, too high in 8, which misses, and is no better than guessing one value for all (rev-vdW-DF2 was 4.0 decades off, too high in 8, and misses). About half of those references are our estimates from the dose that saturates a face, whereas the calculation is for its best site. The 12 chances that H₂ or CH₄ reacts at a collision with a metal were 1.6 decades off, too high in 12, which passes (rev-vdW-DF2 was 1.0 decades off, too high in 10, and passes). The 43 full layers' densities were 27% off, which misses. On metals the outcome was right for 42 of 43 molecules that react on heating, and 18 of 27 that leave whole, which misses. Another 5 of its slowest cases hadn't ended. No rate was checked for a precursor of Mo, Ru or Hf, on a native oxide, or for any precursor on a layer. The SiOCH slab may not be in its lowest form. ", "definitions": "Energies are electronic ones, in eV, with no zero-point term. A binding energy, a top and a reaction energy count from the surface and the molecule apart, and are negative where they lie lower. A reaction's top is its highest saddle, or what stands in for one, and its products may lie higher still. Its barrier is that top above the whole molecule's bound state, as it's given. No barrier was searched between that state and the gas or a path's start, so the desorption barrier is taken as the binding's size. A reaction's values are those of the site where its path was followed, and its product may lie lower at another. A table of the fastest reaction's rates takes each method's own fastest at each temperature. But on a layer each reaction's way in from the gas was followed too, and gives the top where it's the harder step. A layer's loss counts from the intact layer, with any co-reactant apart. It's that of one of the better-held molecules, so a weaker one may go sooner, and the last ones later. A method that has no value for it is given r²SCAN+rVV10's in the fates. Those and the uptakes are a freshly dosed layer's, before any co-reactant. A star marks what is bound to the surface, and ·H a molecule or ligand that has taken up a hydrogen.", "rates": {"about": "Rates are by transition-state theory, from each named method's energies on r²SCAN+rVV10's structures, with a value for each temperature. The spread is the range of the methods' logarithms. rev-vdW-DF2 and optB88-vdW are close kin, so their agreement shows little. Gases are ideal, with their translation, rigid rotation, symmetry number and spin. Calculated vibrations are r²SCAN+rVV10's harmonic ones, of the whole molecule and of the surface's light atoms that it engages. A small imaginary one counts as real, and any under 50 cm⁻¹ is raised to that. Estimated vibrations come from a rule of ours, which turns a gas's rigid motions into soft vibrations and is fitted to calculated ones, so their prefactors are only typical ones. On 919 calculated states, most of them outside that fit, it misses the free energy's thermal part by 12% on average (about 13-fold in a rate at 280 °C), and by far more with bulky ligands, so it's shifted to match a like calculated state where there is one. For a bulky precursor that is bonded or reacting on an insulator's layer, that shift instead comes from fits of ours to how tightly its structure is held, made on about 4,000 calculated states. With each face left out in turn, they miss those states' thermal part by 5% on average (about threefold in a rate at 250 °C). They're less sure in the most crowded states, and at a top that is no saddle. On a conductor's layer the same fits are used, and are less sure, since they were made on insulators. They're corrected there by half of their mean miss on the clean face, for that precursor or else for others. Every site is taken to cover 0.2 nm², to match the calculated one, to ignore its neighbours and to trap each molecule that strikes it while it's empty. Desorption follows from that by detailed balance. “At once” marks a constant over kT/h, about 10¹³ s⁻¹, where this theory fails and no spread is given. A reaction's rate is how fast an unreacted site is converted for good, if that were its only reaction. A product can fall back until its by-product leaves, or until a further step uses it up, which is assumed to take a second. Only the time that a site spends unreacted is counted, unless a reaction's note says otherwise, so a rate can exceed that step's. A layer's group that leaves as a molecule counts as lost only once it's in the gas. An H atom that splits off an arriving molecule on a metal is assumed not to return. The rate includes the wait for a molecule, so it can't exceed the collisions, and methods that all reach that limit may still differ on the barrier. Tunnelling, other conformers and a weakly bound molecule's free gliding are left out, so the spread isn't the whole error. These are single steps on an ideal face, and not rates of growth.", "celsius": [150, 250, 350], "pressures_Pa": {"precursor": 10, "inhibitor": 100, "co-reactant": 100}}, "surfaces": {"Cu(111)": {"is": "bare Cu(111)", "work_function_eV": {"r²SCAN+rVV10": 4.93}}, "SiOCH": {"is": "methylated amorphous SiO₂ (a model of SiOCH), with 2.8 Si–CH₃ and 1.4 OH per nm²", "note": "This is one patch of 1.5 nm² of one glass, whose sites differ from each other and from other patches'. It has strained small rings, and hollows about 5 Å deep. Its methyls are all on top, where a real low-k film also has them inside, and often pores.", "slab's_band_edges_from_the_vacuum_eV": {"r²SCAN+rVV10": {"highest_filled": -7.73, "lowest_empty": -1.43}, "HSE06-D3(BJ)": {"highest_filled": -8.57, "lowest_empty": -1.24}}}}, "precursor_on_the_clean_surfaces": {"Cu(111)": {"cell": "0.88 nm², 64 atoms before the gas, 4×4 k-points and 540 eV", "doubts": ["Some of these results are doubtful; see the notes after them."], "whole_molecule": {"shortest_distances_Å": {"its C to the face's Cu": 1.97, "its Ru to the face's Cu": 2.8}, "its_most_stretched_bond": "Ru–C, by 7%", "bader_charge_of_the_bound_molecule_e": -0.49, "binding_energy_eV": {"r²SCAN+rVV10": -0.74, "rev-vdW-DF2": -0.19, "optB88-vdW": -0.2, "spread": "0.55 eV (74%)"}, "vibrations": "calculated", "desorption": {"log10_prefactor_per_second_at_250_C": 18.4, "log10_rate_constant_per_second": {"r²SCAN+rVV10": [10.4, 11.9, 12.9], "rev-vdW-DF2": ["at once", "at once", "at once"], "optB88-vdW": ["at once", "at once", "at once"]}}}, "fastest_reaction_by_r²SCAN+rVV10_at_250_C": {"equation": "Ru(tmm)(CO)₃ → Ru(tmm)(CO)₂* + CO*", "doubts": ["Its top is the highest structure on the lowest way through all that DFT's search calculated, and may be no true saddle.", "Some of these results are doubtful; see the notes after them."], "sort": "scission of its Ru–CO bond", "lengths_at_its_top_Å": {"Ru–C, parting": 2.1}, "bader_charge_of_the_gas's_atoms_at_its_end_e": -0.65, "reaction_energy_eV": {"r²SCAN+rVV10": -1.67, "rev-vdW-DF2": -1.08, "optB88-vdW": -1.12, "spread": "0.59 eV (35%)"}, "vibrations": "calculated", "log10_prefactor_per_second_at_250_C": 13.4, "notes_on_the_results": {"doubts": ["An approximate top stands in for its transition state, so its rate is rough. By r²SCAN+rVV10 at 250 °C its product mostly falls back, so its rate rests on the assumed further step, and would be higher if that is quicker, as when its parts move apart on the metal or one of them desorbs."]}}, "other_reactions": [{"equation": "Ru(tmm)(CO)₃ → Ru(CO)₃* + tmm*", "doubts": ["Some of these results are doubtful; see the notes after them."], "r²SCAN+rVV10": {"reaction_energy_eV": -1.66}, "notes_on_the_results": {"doubts": ["At 250 °C its product mostly falls back.", "One of its bonds parts where no saddle was located, so its saddle is that of another stage.", "Its saddle is very loose, or another motion's.", "On its path the molecule comes near its periodic image, so the values include that contact."]}}, {"equation": "Ru(tmm)(CO)₃ → C₇H₅O₃Ru* + H*, by C–H scission", "r²SCAN+rVV10": {"reaction_energy_eV": -0.54}}], "notes_on_the_results": {"doubts": ["The lowest pose, at -1.38 eV in r²SCAN+rVV10, has one of the molecule's own bonds open. It isn't taken as the bound molecule, as a reaction's path opens such a bond on its way. That can be easy, and a molecule that settles in that pose is held more firmly, and may face higher barriers, than is given."]}}, "SiOCH": {"cell": "1.45 nm², 109 atoms before the gas, 1×1 k-points and 540 eV", "whole_molecule": {"shortest_distances_Å": {"its O to the face's H": 2.1}, "bader_charge_of_the_bound_molecule_e": 0.0, "binding_energy_eV": {"r²SCAN+rVV10": -0.62, "rev-vdW-DF2": -0.55, "optB88-vdW": -0.78, "HSE06-D3(BJ)": -0.7, "ωB97M-V": -0.64, "spread": "0.23 eV (37%)"}, "vibrations": "calculated", "desorption": {"log10_prefactor_per_second_at_250_C": 17.4, "log10_rate_constant_per_second": {"r²SCAN+rVV10": [11.4, 12.6, "at once"], "rev-vdW-DF2": [12.3, "at once", "at once"], "optB88-vdW": [9.5, 11.0, 12.0], "HSE06-D3(BJ)": [10.5, 11.8, 12.7], "ωB97M-V": [11.2, 12.4, "at once"], "spread": [2.8, null, null]}}}, "fastest_reaction_by_r²SCAN+rVV10_at_250_C": {"equation": "O–H* + Ru(tmm)(CO)₃ → O–Ru(CO)₃(tmm·H)*", "doubts": ["Some of these results are doubtful; see the notes after them."], "sort": "addition of the face's O–H to its tmm ligand and its Ru", "lengths_at_its_top_Å": {"O–H, parting": 0.99, "H–C, forming": 1.87, "Ru–O, forming": 2.7}, "bader_charge_of_the_gas's_atoms_at_its_end_e": 0.73, "reaction_energy_eV": {"r²SCAN+rVV10": -0.94, "rev-vdW-DF2": -0.77, "optB88-vdW": -1.09, "HSE06-D3(BJ)": -0.95, "ωB97M-V": -1.05, "spread": "0.32 eV (34%)"}, "vibrations": "calculated", "log10_prefactor_per_second_at_250_C": 13.0, "notes_on_the_results": {"doubts": ["By r²SCAN+rVV10 at 250 °C its product mostly falls back, so its rate rests on the assumed further step, and would be higher if that is quicker.", "Its saddle is very loose, or another motion's.", "Its reaction energy is that of a lower form of the product, to which no way was calculated."]}}, "other_reactions": [{"equation": "Ru(tmm)(CO)₃ → Ru(tmm)(CO)₂* + CO", "r²SCAN+rVV10": {"reaction_energy_with_the_by_product_in_the_gas_eV": 1.17}}]}}, "inhibitor_on_the_clean_surfaces": {"Cu(111)": {"cell": "0.88 nm², 64 atoms before the gas, 4×4 k-points and 510 eV", "whole_molecule": {"shortest_distances_Å": {"its C to the face's Cu": 2.02}, "its_most_stretched_bond": "C–C, by 14%", "bader_charge_of_the_bound_molecule_e": -0.7, "binding_energy_eV": {"r²SCAN+rVV10": -2.04, "rev-vdW-DF2": -1.55, "optB88-vdW": -1.49, "spread": "0.55 eV (27%)"}, "vibrations": "calculated", "desorption": {"log10_prefactor_per_second_at_250_C": 18.9, "log10_rate_constant_per_second": {"r²SCAN+rVV10": [-4.9, -0.3, 2.8], "rev-vdW-DF2": [0.9, 4.4, 6.7], "optB88-vdW": [1.6, 5.0, 7.2], "spread": [6.5, 5.3, 4.4]}}}, "fastest_reaction_by_r²SCAN+rVV10_at_250_C": {"equation": "BuCCH → C₆H₉* + H*, by C–H scission", "doubts": ["Some of these results are doubtful; see the notes after them."], "sort": "scission of its C–H bond", "lengths_at_its_top_Å": {"C–H, parting": 1.55}, "bader_charge_of_the_gas's_atoms_at_its_end_e": -0.81, "reaction_energy_eV": {"r²SCAN+rVV10": -1.56, "rev-vdW-DF2": -1.04, "optB88-vdW": -1.03, "spread": "0.53 eV (34%)"}, "vibrations": "calculated", "log10_prefactor_per_second_at_250_C": 14.2, "notes_on_the_results": {"doubts": ["By r²SCAN+rVV10 at 250 °C its H could return within a second, so its rate holds only if that H is carried off."]}}}}, "inhibitor_layers": {"Cu(111)": {"form": "a layer of C₆H₉ from BuCCH, held by C–Cu bonds (BuCCH → C₆H₉* + ½ H₂)", "molecules_in_the_cell": 9, "molecules_per_nm2": 6.1, "height_Å": 8.3, "bonds_to_the_face": {"C–Cu": {"for_each_molecule": 3.0, "mean_Å": 2.05}}, "share_of_the_face_hidden_from_above": 0.98, "widest_opening_from_above_Å": 0.3, "widest_opening_with_one_missing_Å": 2.9, "energy_of_adding_the_first_eV": {"r²SCAN+rVV10": -1.28, "rev-vdW-DF2": -0.9, "optB88-vdW": -0.93, "spread": "0.38 eV (30%)"}, "loss_by_H₂": {"equation": "C₆H₉* + H₂ → BuCCH + H*", "doubts": ["Some of these results are doubtful; see the notes after them."], "reaction_energy_with_the_by_product_in_the_gas_eV": {"r²SCAN+rVV10": 1.37, "rev-vdW-DF2": 1.22, "optB88-vdW": 1.5, "spread": "0.28 eV (20%)"}, "the_same_with_the_product_settled_to_a_lower_form_which_the_rates_do_not_use_eV": {"r²SCAN+rVV10": 1.1, "rev-vdW-DF2": 0.98, "optB88-vdW": 1.28, "spread": "0.30 eV (27%)"}, "vibrations": "calculated", "notes_on_the_results": {"doubts": ["Another proposed path, which might be lower, came to nothing in DFT.", "A stretch of its way has no located saddle, and a higher one may lie there.", "This is of H₂'s binding. No bound state of the whole molecule was found."]}}}, "SiOCH": {"no_layer": "No layer was built, since by r²SCAN+rVV10 the whole molecule leaves within a second even at 100 °C, and no reaction that was found would leave a lasting product within an hour at 1 kPa and up to 400 °C."}}, "precursor_on_a_full_layer": {"Cu(111)": {"note": "These take the layer as given, though r²SCAN+rVV10 doesn't show it to stay at 150 °C.", "cell": "1.48 nm², with 243 atoms in the slab and its layer, 2×2 k-points and a cutoff of 540 eV", "not_searched": ["No attack on the inhibitor was searched, since none of the usual sorts suits it and this precursor.", "The clean face's reaction Ru(tmm)(CO)₃ → C₇H₅O₃Ru* + H*, by C–H scission wasn't searched here."], "whole_molecule": {"shortest_distances_Å": {"its O to an inhibitor's H": 2.71}, "height_of_its_Ru_above_the_undisturbed_layer's_highest_heavy_atom_Å": 4.0, "bader_charge_of_the_bound_molecule_e": -0.01, "binding_energy_eV": {"r²SCAN+rVV10": -0.31, "rev-vdW-DF2": -0.24, "optB88-vdW": -0.38, "spread": "0.14 eV (45%)"}, "vibrations": "estimated", "desorption": {"log10_rate_constant_per_second": {"r²SCAN+rVV10": ["at once", "at once", "at once"], "rev-vdW-DF2": ["at once", "at once", "at once"], "optB88-vdW": ["at once", "at once", "at once"]}}}}}, "precursor_on_a_layer_with_one_molecule_missing": {"Cu(111)": {"note": "These take the layer as given, though r²SCAN+rVV10 doesn't show it to stay at 150 °C.", "cell": "1.48 nm², with 228 atoms in the slab and its layer, 2×2 k-points and a cutoff of 540 eV", "not_searched": ["No attack on the inhibitor was searched, since none of the usual sorts suits it and this precursor.", "The clean face's reaction Ru(tmm)(CO)₃ → C₇H₅O₃Ru* + H*, by C–H scission wasn't searched here.", "The products of scission of its Ru–tmm bond didn't keep their bonds as DFT relaxed them."], "whole_molecule": {"shortest_distances_Å": {"its O to an inhibitor's H": 2.42}, "height_of_its_Ru_above_the_undisturbed_layer's_highest_heavy_atom_Å": 1.9, "bader_charge_of_the_bound_molecule_e": -0.01, "binding_energy_eV": {"r²SCAN+rVV10": -0.49, "rev-vdW-DF2": -0.41, "optB88-vdW": -0.65, "spread": "0.24 eV (49%)"}, "vibrations": "estimated", "desorption": {"log10_rate_constant_per_second": {"r²SCAN+rVV10": ["at once", "at once", "at once"], "rev-vdW-DF2": ["at once", "at once", "at once"], "optB88-vdW": [11.1, 12.4, "at once"]}}}}}, "comparison": {"about": "These are calculated steps on ideal slabs, and no forecast of whether or where a film grows, even where the methods agree. A rule that we built on such steps called 22 of 50 published cases of selective deposition rightly (44%), where always saying “no selectivity” gets 25. What follows comes from the same states as the rates above. The precursor's uptake is how often an empty site gains it for at least a second. Where the bound molecule stays that long, every collision is assumed to count, less any that a calculated saddle before that state turns back. Otherwise it's the collisions times the chance of its likeliest reaction that leaves its central atom there. It has a range where a product can fall back or carry that atom off, or where the whole molecule, if it ignored its neighbours, would fill most sites but leaves within a second, as the further step that uses that state up takes a second or no time. Where r²SCAN+rVV10 has a by-product leave within that second, its calculated exit is the further step, and gives no range. By our own criterion the inhibitor stays where a lone molecule takes the layer's form within 100 s at 100 Pa, and then can't return to the gas within a second. A form that loses an H to a metal, or an acidic one to a bare metallic nitride's N or a metal's adsorbed O (whose hop to the metal is assumed), stays instead unless it's over 0.2 eV uphill in free energy, with that H adsorbed or gone as H₂ at 0.1 Pa, and always where we lack the H's energy. The layer is then taken to be complete, unless heat removes one of its molecules, or takes one over the top of a scission on a metal (other than a β hydrogen's), within a second, which may only thin it, and the precursor then has no rate. Nor has it where a form that wouldn't last crosses such a top, or loses one of two fragments other than H, sooner than it returns to the gas. Otherwise, where no form stays the surface is taken to be clean, though a few molecules may still break there, and where only another form does, whose layer wasn't calculated, the precursor has no rate. A layer is full by our own cut-off on what a further molecule gains, and a missing molecule's site is as it was before the inhibitor came. Further bonds, cross-links and reactions of a molecule's leftover ligands are left out, and only a few sorts of loss were searched. A form that has given off a by-product is assumed not to return, though on a hydroxylated oxide it might, by taking a neighbouring OH's proton.", "the_inhibitor's_fate": {"Cu(111)": {"note": "These leave out its decomposition, which has no calculated rate.", "r²SCAN+rVV10": ["stays in another form", "stays unless it decomposes", "stays unless it decomposes"], "rev-vdW-DF2": ["reacts too slowly to stay", "stays unless it decomposes", "stays unless it decomposes"], "optB88-vdW": ["reacts too slowly to stay", "stays unless it decomposes", "stays unless it decomposes"]}, "SiOCH": {"r²SCAN+rVV10": ["reacts too slowly to stay", "reacts too slowly to stay", "reacts too slowly to stay"], "rev-vdW-DF2": ["reacts too slowly to stay", "reacts too slowly to stay", "reacts too slowly to stay"], "optB88-vdW": ["reacts too slowly to stay", "reacts too slowly to stay", "reacts too slowly to stay"], "HSE06-D3(BJ)": ["reacts too slowly to stay", "reacts too slowly to stay", "reacts too slowly to stay"], "ωB97M-V": ["reacts too slowly to stay", "reacts too slowly to stay", "reacts too slowly to stay"]}}, "log10_of_the_precursor's_uptake_on_Cu(111)_over_that_on_SiOCH": {"without the inhibitor": {"r²SCAN+rVV10": [10.9, "8.8 to 10.2", "5.8 to 11.0"], "rev-vdW-DF2": [6.0, "2.7 to 7.3", "0.8 to 8.3"], "optB88-vdW": ["3.1 to 5.0", "0.7 to 5.3", "-1.4 to 6.6"], "spread": [7.8, 8.1, 7.2]}}, "at_250_C": {"the inhibitor": "By r²SCAN+rVV10, on Cu(111) the inhibitor stays unless it decomposes, and on SiOCH it reacts too slowly to stay. On Cu(111) the layer's form lasts only if the H that it loses is carried off. On Cu(111) no rate is given for the layer's loss by heat.", "without the inhibitor": "By r²SCAN+rVV10, on Cu(111) the precursor is taken up by reacting (Ru(tmm)(CO)₃ → Ru(tmm)(CO)₂* + CO*), at very roughly 10^3 s⁻¹, or at about 10^4 s⁻¹ if the product of another path (Ru(tmm)(CO)₃ → Ru(CO)₃* + tmm*), which can fall back, is used up at once. On Cu(111) the top is approximate, so the rate is rough. On SiOCH the precursor is taken up by reacting (O–H* + Ru(tmm)(CO)₃ → O–Ru(CO)₃(tmm·H)*), at about 10^-6 s⁻¹. On SiOCH that reaction may have an easier way than the one that is given, so the rate may be too low. Its calculated uptake is at least tenfold faster on Cu(111) by r²SCAN+rVV10 and rev-vdW-DF2, but left undecided between the two by optB88-vdW."}}, "run_times": {"about": "Measured hours of all the calculations that this pair draws on, most of which other records share. A card is a GPU.", "programs": ["dft", "dft", "PET-MAD-S 1.6.0", "dft-python", "simple-dftd3 1.7"], "r²SCAN+rVV10": {"core_hours": 1771.09, "card_hours": 0.31}, "rev-vdW-DF2": {"core_hours": 243.72}, "optB88-vdW": {"core_hours": 231.73}, "HSE06-D3(BJ)": {"core_hours": 3.32, "card_hours": 0.1}, "ωB97M-V": {"core_hours": 9.34, "card_hours": 0.2}, "searches, and other runs": {"core_hours": 1025.98, "card_hours": 0.25}}}